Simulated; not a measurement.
{"formula": "Y3BC3", "space_group": "Cmcm", "property": "band gap", "method": {"name": "HSE06, without phonons or spin–orbit coupling", "program": "dft", "known_error": "In our tests HSE06 closed several narrow gaps, of up to 0.3 eV, and an optical one of 0.75 eV. A zero can also be false where the real crystal has a lower symmetry."}, "structure": {"cell": {"a": 5.138, "b": 5.18, "c": 15.951}, "sites": [["Y", "4c", 0, 0.0878, 0.25], ["Y", "8f", 0, 0.417, 0.6025], ["B", "4a", 0, 0, 0], ["C", "4c", 0, 0.5984, 0.25], ["C", "8f", 0, 0.0943, 0.0859]], "relaxed_in": "r²SCAN", "starting_structure": "a calculated one from the Open Quantum Materials Database"}, "values": {"band_gap_eV": 0.0}, "ground_state": {"method": "r²SCAN", "program": "dft", "energy_above_hull_meV_per_atom": 0, "band_gap_eV": 0.0, "magnetic_order": "none"}, "notes_on_the_results": {"notes": ["The valence and conduction bands overlap, by at least 0.26 eV."]}, "run_times": {"this_property": ["HSE06 single point with band energies (14 atoms, 100 k-points, bands at 3 k-points): 1.8 min on 16 vCPUs (AMD EPYC)."]}}